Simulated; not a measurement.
{"formula": "V6PtGa", "space_group": "Pm-3", "property": "optical response and colour of a metal", "method": {"name": "r²SCAN", "program": "dft", "known_error": "In our tests on 21 metals, its reflectance near 633 nm missed the measured one by 4 percentage points in the median, but by 19 to 28 in copper, TiN and AuAl₂, and in an earlier test by 38 in VN."}, "notes": ["The spectrum is that of independent particles, without local fields or spin–orbit coupling. The free electrons' damping isn't calculated, but taken as 0.1 eV. The transitions between bands are smeared by 0.1 eV, and their lifetimes, which would smooth peaks and dips, are left out.", "A reflectance is a flat surface's at normal incidence, and the colour is that of its mirror reflection in daylight. They and ε are means over polarisations. The film is free-standing and has that mean ε, and the sunlight is AM1.5G. The sphere is far smaller than the wavelength, and a value for a range is a mean over photon energy.", "These are the figures of the magnetic order that is given, and can change much with that order. The plasma energy and colour can be far off if the moments are false. Its magnetic order, with its orbitals, has less symmetry than the structure, and so adds to any difference between polarisations. Domains, or warmth, would average that part out.", "The lowest plasmon is taken as the first energy at which ε₁ rises through zero with an ε₂ under 2, or under 5 if that zero is sharp. The strongest peak of energy loss can lie far higher. Over 8 eV ε₁ often grazes zero, so the plasmon can be many eV wide, and another zero could have counted. Its energy hasn't been tested against measurement."], "caution": "The crystal's structure or ground state is in some doubt; see the notes after the results.", "structure": {"cell": {"a": 4.781}, "sites": [["V", "6f", 0.2484, 0, 0.5], ["Pt", "1a", 0, 0, 0], ["Ga", "1b", 0.5, 0.5, 0.5]], "relaxed_in": "r²SCAN", "starting_structure": "a calculated one from the Open Quantum Materials Database"}, "values": {"unscreened_plasma_energy_of_free_electrons_eV": 2.49, "lowest_plasmon_eV": 17.89, "interband_onset_eV": null, "reflectance_percent": {"450 nm": 61, "550 nm": 65, "633 nm": 66, "650 nm": 66}, "permittivity_at_633_nm": {"ε1": -6.8, "ε2": 36}, "interband_ε2": {"0.5 eV": 108, "0.75 eV": 48, "1 eV": 57, "1.25 eV": 57, "1.5 eV": 44, "2 eV": 35, "3 eV": 18, "5 eV": 9.7}, "plasmonic_quality_−ε1/ε2_at_633_nm": 0.19, "colour_CIELAB": {"L*": 84, "a*": 0, "b*": 3, "C*": 3}, "sunlight_absorbed_by_an_opaque_piece_percent": 35, "daylight_through_a_10_nm_film_percent": 14, "absorption_of_a_small_sphere_in_water_um2_per_um3": {"400 to 700 nm": 11, "700 to 1350 nm": 2.9}, "mean_interband_ε2_from_800_to_2500_nm": 57}, "ground_state": {"method": "r²SCAN", "program": "dft", "energy_above_hull_meV_per_atom": 9, "magnetic_order": "antiferromagnetic", "kind_of_order_is_decided_in_this_method": false}, "notes_on_the_results": {"notes": ["The mean ε₁ first rises through zero at 0.10 eV, but with an ε₂ of 490 that is too damped to count as a plasmon. The lowest zero that is sharp, or has little loss, is the plasmon at 17.89 eV.", "The mean ε₂ of the transitions between bands is already over 1 at 0.3 eV, the lowest energy that is looked at, so no onset is given. A clear window, in which it stays under 1 just above the plasmon, is looked for only where the plasmon lies under 5 eV.", "The absorption of a small sphere of it in water has no strong, clear peak between 0.5 and 5 eV, but rises to 53 μm² per μm³ by 5 eV. The sphere's plasmon needs ε₁ near −3.5 and a small ε₂.", "From 1.34 eV to 1.44 eV, ε₁ is negative for one polarisation and positive for another. But to count as hyperbolic it has to be larger in size than ε₂ in both, and no such range is 0.05 eV wide. Within that stretch it comes nearest at 1.39 eV, where ε is −0.40 + 47i at 55° from b and 0.45 + 50i at 35° from a.", "The remaining notes are on the crystal's structure and ground state.", "The magnetic order is undecided, since the lowest states are too close to rank with confidence. DFT often gives a metal weak moments that the real one lacks, so this one's may not be real.", "In its magnetic order, a distortion strains the crystal by up to 0.2%, which is averaged out in the structure that is given."]}, "run_times": {"this_property": ["r²SCAN single point with independent-particle optics (8 atoms, 864 k-points, 70 empty bands, spin-polarised): 45 min on 16 vCPUs (AMD EPYC)."]}}